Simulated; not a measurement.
{"formula": "Ti3TeO8", "space_group": "P1", "property": "orbital make-up of the electronic states", "method": {"name": "r²SCAN, with Löwdin's projections of the states", "program": "our DFT code", "known_error": "In our tests on 61 crystals, our DFT code and VASP agreed within 0.05 eV on a centre and 1 point on a share nine times in ten, but another choice of orbitals often changes a share by 10 to 60% of itself, and typically moves a centre by 0.1 eV, or by 0.3 for an early metal's d and 0.7 for a metal's p."}, "notes": ["Our DFT code projects the states on free atoms' orbitals, made orthogonal by Löwdin's method, and our own script averages over energy, so counts and shares are approximate.", "A shell's centre is the mean energy of the middle 80% of its filled states, over all its element's atoms, and its marks are the means around their 10% and 90% points. Its count includes its share of the bonds, so a formally empty shell has one too.", "What a shell has below the lowest energy that is counted, as in the 2s bands of N, O and F, is left out, so its count can be short.", "Energies are from the valence-band top, and states are counted down to −12 eV, or −17 for Te 5s. A shell may have gaps between its marks, so its centre is a mean and needn't be a level. Weight in a distant band can pull a mark far out, and the centre too.", "The shares of the highest filled and the lowest empty state are means over any states that are degenerate with them. Those within 0.3 eV can differ, since a flatter band nearby can outweigh that state.", "The rest of the states lies in shells that aren't named, such as most elements' outer s, or in no orbital, as between the atoms. Most metals' empty p shells aren't projected on, so their neighbours' counts and shares take in part of that weight.", "These states are calculated without spin–orbit coupling, which would split Te 5p.", "The remaining notes are on the crystal's structure and ground state.", "In a wide-gap oxide of Ti, V, Nb, Ta, Mo or W, the gap in r²SCAN is typically 0 to 15% below the measured edge of absorption, by our tests."], "structure": {"cell": {"a": 5.385, "b": 5.452, "c": 7.682, "alpha": 84.19, "beta": 85.38, "gamma": 76.59}, "sites": [["Ti", "1a", 0, 0, 0], ["Ti", "1a", 0.1795, 0.4974, 0.7524], ["Ti", "1a", 0.4777, 1.0038, 0.2561], ["Te", "1a", 0.7536, 0.4003, 0.4919], ["O", "1a", 0.0982, 0.1935, 0.8117], ["O", "1a", 0.0973, 0.678, 0.9435], ["O", "1a", 0.1498, 0.0395, 0.1947], ["O", "1a", 0.5214, 0.4858, 0.6837], ["O", "1a", 0.4903, 0.2165, 0.4125], ["O", "1a", 0.6211, 0.6725, 0.3305], ["O", "1a", 0.6591, 0.0794, 0.0567], ["O", "1a", 0.971, 0.624, 0.5826]], "relaxed_in": "r²SCAN", "starting_structure": "a calculated one from the Alexandria database"}, "values": {"filled_shells": {"Ti 3d": {"electrons_per_atom": 2.0, "centre_eV": -2.84, "lower_mark_eV": -4.1, "upper_mark_eV": -1.4}, "Te 5s": {"electrons_per_atom": 1.4, "centre_eV": -7.55, "lower_mark_eV": -9.4, "upper_mark_eV": -0.2}, "Te 5p": {"electrons_per_atom": 1.8, "centre_eV": -4.16, "lower_mark_eV": -5.1, "upper_mark_eV": -0.8}, "O 2p": {"electrons_per_atom": 4.9, "centre_eV": -2.23, "lower_mark_eV": -4.2, "upper_mark_eV": -0.8}}, "shares_within_0.3_eV_of_the_valence_band_top_percent": {"O 2p": 70, "Te 5s": 12, "Te 5p": 9, "Ti 3d": 6, "the rest": 4}, "shares_within_0.3_eV_of_the_conduction_band_bottom_percent": {"Ti 3d": 83, "O 2p": 6, "Te 5p": 6, "the rest": 5}, "shares_of_the_highest_filled_state_percent": {"O 2p": 74, "Te 5s": 11, "Te 5p": 8, "Ti 3d": 4, "the rest": 3}, "shares_of_the_lowest_empty_state_percent": {"Ti 3d": 88, "Te 5p": 5, "O 2p": 4, "the rest": 3}}, "ground_state": {"method": "r²SCAN", "program": "our DFT code", "energy_above_hull_meV_per_atom": 137, "magnetic_order": "none"}, "run_times": {"this_property": ["Our DFT code, r²SCAN single point with density of states (12 atoms, 100 k-points, 968-point k-mesh for the density of states): 75 s on 16 vCPUs (AMD EPYC)."]}}